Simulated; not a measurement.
{"formula": "MgZn2WO6", "space_group": "R3", "property": "Pockels effect", "method": {"name": "r²SCAN perturbation theory for χ⁽²⁾, the Raman tensors, the Born charges and the vibrations at Γ, in a clamped cell at 0 K and at low optical frequency", "program": "The DFT code, with our own scripts for combining those by Veithen, Gonze and Ghosez's formula", "known_error": "In our tests on ten bulk crystals with gaps over 1.5 eV in r²SCAN, a main entry was typically 16% from the measured one and 0.6 to 1.3 times it, but three or four times off against films of AlN and GaN, and other entries were rougher."}, "notes": ["r is in Voigt's notation, with x along a and z along c. Symmetry gives the entries that aren't listed, and all change sign in the inverted crystal.", "Each largest value is over all polarisations of the light and directions of the field. The field's sense, which isn't given, is the one that makes r positive, and its parts' signs follow that.", "A field E changes the refractive index n by −n³rE/2.", "r²SCAN can make the gap of an oxide of Zn far too narrow and the electrons' response too large, as in our tests it made ZnO's d₃₃ three times what Zu et al. (arXiv:2304.14532) measured.", "The values leave out spin–orbit coupling.", "The remaining notes are on the crystal's structure and ground state.", "In a wide-gap oxide of Ti, V, Nb, Ta, Mo or W, the gap in r²SCAN is typically 0 to 15% below the measured edge of absorption, by our tests."], "structure": {"cell": {"a": 5.166, "c": 13.817}, "sites": [["Mg", "3a", 0, 0, 0], ["Zn", "3a", 0, 0, 0.2451], ["Zn", "3a", 0, 0, 0.709], ["W", "3a", 0, 0, 0.4974], ["O", "9b", 0.0178, 0.7167, 0.5931], ["O", "9b", 0.0376, 0.3449, 0.0958]], "relaxed_in": "r²SCAN", "starting_structure": "a calculated one from the Alexandria database"}, "values": {"largest_r_pm_per_V": 13.9, "largest_n3r_pm_per_V": 136, "largest_n3r_over_the_permittivity_along_the_field_pm_per_V": 3.87, "of_the_largest_r": {"light_polarised": "along c", "field": "along c", "electrons_part_pm_per_V": -0.04, "ions_part_pm_per_V": 13.9, "clamped_permittivity_along_the_field": 36.2, "vibrations_that_give_most": [{"frequency_cm-1": 247, "part_pm_per_V": 4.93, "kinetic_energy": "51% on O, 23% on Mg and 20% on W"}, {"frequency_cm-1": 66, "part_pm_per_V": 4.69, "kinetic_energy": "85% on Zn"}, {"frequency_cm-1": 161, "part_pm_per_V": 3.53, "kinetic_energy": "73% on Zn and 23% on O"}]}, "of_the_largest_n3r_over_the_permittivity": {"light_polarised": "at θ = 15° from z and φ = 28° from x", "field": "at θ = 42° from z and φ = 13° from x", "refractive_index": 2.139, "r_pm_per_V": 10.8, "electrons_part_pm_per_V": 0.07, "ions_part_pm_per_V": 10.7, "clamped_permittivity_along_the_field": 27.2, "vibrations_that_give_most": [{"frequency_cm-1": 247, "part_pm_per_V": 3.48, "kinetic_energy": "51% on O, 23% on Mg and 20% on W"}, {"frequency_cm-1": 66, "part_pm_per_V": 3.14, "kinetic_energy": "85% on Zn"}]}, "r_pm_per_V": {"r33": -13.9, "r51": -2.99, "r13": -2.51, "r41": -0.79, "r22": 0.61, "r11": -0.34}, "electrons_parts_pm_per_V": {"r33": 0.04, "r51": -0.29, "r13": -0.28, "r41": 0.0, "r22": -0.33, "r11": -0.37}, "ions_parts_pm_per_V": {"r33": -13.9, "r51": -2.7, "r13": -2.23, "r41": -0.79, "r22": 0.95, "r11": 0.02}, "refractive_indices_for_light_polarised": {"across c": 2.16, "along c": 2.137}}, "ground_state": {"method": "r²SCAN", "program": "dft", "energy_above_hull_meV_per_atom": 65, "magnetic_order": "none"}, "notes_on_the_results": {"notes": ["The electrons' response keeps r²SCAN's own gap, which is about 3.2 eV on its k-mesh, though a mesh can miss the band edges. The cell is clamped, as above its acoustic resonances, so the part that a piezoelectric strain adds is left out.", "The product n³r is largest for about the same light and field as r."]}, "run_times": {"this_property": ["r²SCAN DFPT Raman tensors and χ⁽²⁾ with their ground state (10 atoms, 3×3×3 k-mesh, 4×4×4 k-mesh for the density and further k-points of its own for the field's response): 44 s on 16 vCPUs (Intel Xeon).", "r²SCAN DFPT Γ-point phonons, permittivity and Born charges with their ground state (10 atoms, 98 k-points, further k-points of its own for the field's response): 35 s on 16 vCPUs (Intel Xeon).", "Together these used 21 vCPU-minutes."]}}